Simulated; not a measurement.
{"formula": "Tl4HgPu3O12", "space_group": "Im-3m", "property": "relaxed structure and formation energy", "method": {"name": "r²SCAN", "program": "dft", "known_error": "On compounds of Pa to Cm in our tests, with or without rVV10, it missed over 50 measured formation enthalpies by 0.07 to 0.08 eV per atom and 147 volumes by 2.2% on average."}, "notes": ["A learned potential took the relaxation's first steps, and DFT finished it. No distortion of lower symmetry was looked for, except any that an order of spins or orbitals brings, so the crystal may be unstable against one.", "The values with spin–orbit coupling rest on a further run, with no atom moved and the spins started along c. All the others leave it out. With Pa to Cm we haven't tested the coupling's effect on the formation energy against measurement, and it can differ much between functionals and between programs.", "The hull is built from a list of measured and predicted phases of these elements, in the same method. Most of those were relaxed by a learned potential and then loosely by DFT, which in a few left the potential's cell as it was.", "In our tests the cohesive energies of Th to Cm missed by up to 1 eV per atom.", "Without spin–orbit coupling, which lowers free atoms of Tl, Pb, Bi and Po, the cohesive energy is too high.", "The density takes Pu's mass number as 244.", "A label such as O1 counts that element's sites, in the structure's order.", "Our list of phases has no other structure of this formula, so none was compared.", "A partly filled 5f shell has several states in r²SCAN, and a calculation can end in one that is up to 0.1 eV per atom above the lowest, with another gap and another ranking of the magnetic orders.", "The moments on plutonium are the spins alone, without the orbital moment, which opposes the spin and is usually as large or larger. The real moments on plutonium, and their order, may be quite different, or they may vanish.", "Plutonium has no stable isotope, so this crystal is radioactive.", "With spin–orbit coupling a gap in r²SCAN is usually too narrow, so it needn't be nearer the real one than the gap without.", "r²SCAN can choose the wrong magnetic order, or give one to a crystal that really has none."], "caution": "Some of these results are doubtful; see the notes after them.", "structure": {"cell": {"a": 8.601}, "sites": [["Tl", "8c", 0.25, 0.25, 0.25], ["Hg", "2a", 0, 0, 0], ["Pu", "6b", 0, 0.5, 0.5], ["O", "12d", 0.25, 0, 0.5], ["O", "12e", 0.2775, 0, 0]], "relaxed_in": "r²SCAN", "before_relaxation": {"source": "a calculated one from the Alexandria database", "space_group": "Im-3m", "cell": {"a": 8.695}, "sites": [["Tl", "8c", 0.25, 0.25, 0.25], ["Hg", "2a", 0, 0, 0], ["Pu", "6b", 0, 0.5, 0.5], ["O", "12d", 0.25, 0, 0.5], ["O", "12e", 0.2775, 0, 0]]}}, "values": {"formation_energy_eV_per_atom": -1.884, "energy_above_hull_meV_per_atom": 120, "cohesive_energy_eV_per_atom": 4.51, "band_gap_eV": 0.12, "density_g_per_cm3": 10.14, "volume_Å3_per_atom": 15.91, "magnetic_order": "ferromagnetic", "kind_of_order_is_decided_in_this_method": true, "net_moment_μB_per_formula_unit": 6.0, "formation_energy_with_spin_orbit_eV_per_atom": -1.911, "band_gap_with_spin_orbit_eV": 0.0, "dimensions_of_bonding": 3, "is_polar": false, "nearest_neighbours_Å": {"Pu–O": 1.91, "Hg–O": 2.39, "Tl–O": 3.04}, "neighbours": {"Tl": "12 O (6 at 3.04 and 6 at 3.05 Å) [TlO₁₂ cuboctahedron]", "Hg": "6 O at 2.39 Å [HgO₆ octahedron]", "Pu": "6 O (2 at 1.91 and 4 at 2.15 Å, the nearest two 180° apart) [PuO₆ octahedron, uneven bonds]", "O1": "2 Pu at 2.15 Å (180° apart) and 4 Tl at 3.04 Å", "O2": "1 Pu at 1.91 Å, 1 Hg at 2.39 Å and 4 Tl at 3.05 Å"}, "shortest_distances_of_other_pairs_Å": {"Tl–Hg": 3.72, "Tl–Pu": 3.72}, "lowest_mixture_of_other_formulas": [{"formula": "PuO2", "space_group": "Fm-3m", "share_of_atoms": 0.45, "formation_energy_eV_per_atom": -3.581, "structure_is_from": "the Materials Project"}, {"formula": "Tl2O3", "space_group": "Ia-3", "share_of_atoms": 0.375, "formation_energy_eV_per_atom": -0.783, "structure_is_from": "the Materials Project"}, {"formula": "Tl2HgO2", "space_group": "C2/m", "share_of_atoms": 0.125, "formation_energy_eV_per_atom": -0.63, "structure_is_by_analogy": true}, {"formula": "HgO", "space_group": "Pnma", "share_of_atoms": 0.05, "formation_energy_eV_per_atom": -0.403, "structure_is_from": "the Materials Project"}], "energy_above_that_mixture_meV_per_atom": 120}, "notes_on_the_results": {"notes": ["Through its 12 O, Tl shares faces with 6 Tl, 2 Hg and 6 Pu, and corners with 12 Tl. Through its 6 O, Hg shares faces with 8 Tl, and corners with 6 Pu. Through its 6 O, Pu shares faces with 8 Tl, and corners with 2 Hg and 4 Pu (Pu–O–Pu 180°).", "The formation energy is relative to hcp Tl, solid Hg, distorted δ-Pu (not its usual form, antiferromagnetic in r²SCAN, unlike the real metal) and O₂ molecules.", "The gap depends on the magnetic order: on the k-points of the final runs in r²SCAN, an order with opposed spins at +3.9 meV per Pu has a gap about 0.5 eV wider than the given order's.", "Whether the band gap is direct is left open, since the calculated cell is nearly 4 copies of a smaller one, whose bands it folds together. r²SCAN puts the filled 5f levels of plutonium too high and the empty ones too low, so the real gap may be much wider than r²SCAN's, as it was by 1.5 to 2 eV in our tests of three dioxides.", "With spin–orbit coupling any gap is at most 0.05 eV."]}, "run_times": {"relaxation_and_ground_state": ["The learned potential PET-OMat, first guess at the structure, which DFT may not use (20 atoms): 8 s on 4 vCPUs (AMD EPYC).", "r²SCAN single point, 8 runs: from 33 s (20 atoms, 32 k-points, light settings) to 2.0 min (40 atoms, 16 k-points, spin-polarised, light settings) on 4 vCPUs (Intel Xeon), summing to 9.2 min.", "r²SCAN single point, 8 runs (spin-polarised): from 15 s (20 atoms, 3×3×3 k-mesh) to 1.7 min (40 atoms, 16 k-points, light settings) on 16 vCPUs, summing to 6.8 min.", "r²SCAN relaxation (20 atoms, 4×4×4 k-mesh, spin-polarised, 3 steps): 23 s on 16 vCPUs (Intel Xeon).", "r²SCAN single point with band energies, 2 runs (20 atoms, 108 k-points, spin-polarised): 27 s (bands at 10 k-points) and 37 s (bands at 32 k-points) on 16 vCPUs (Intel Xeon).", "r²SCAN single point with band energies (20 atoms, 32 k-points, bands at 9 k-points, spin-polarised): 63 s on 4 vCPUs (Intel Xeon).", "r²SCAN+SOC single point with band energies (20 atoms, 32 k-points, bands at 9 k-points): 2.6 min on 16 vCPUs (Intel Xeon).", "Together these used 3.6 vCPU-hours."]}}